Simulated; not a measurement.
{"series": "A free film of a compound in the phase monoclinic (P2₁/c) with (001) faces, 6 layers of cations thick, in a 2×1 cell, at its crystal's own lattice, bare, doped with 1 × (1 Sr for the host's cation and 1 O vacancy) in the cell", "what_changes": "the compound", "about": "These values are gathered from the members' own records, and the series may have further members that aren't given here. A pair of members is compared in the methods that have both. The methods disagree on it if two put it in opposite orders, each by more than any stated margin, and it's otherwise too close to tell if one is within that margin. Signs are counted likewise. A percentage is null where the mean size is within the margin. Agreement between methods doesn't show that they're right.", "quantities": [{"quantity": "the segregation energy from the middle to the top layer, in eV for each atom of the first-named dopant", "methods_and_checks": ["Single points, in VASP unless another code is named, on r²SCAN+rVV10 structures that the learned potential PET-MAD searched, at 0 K with static nuclei. One-shot HSE06 is HSE06's energy and levels on r²SCAN+rVV10's orbitals, without self-consistency. Each member is in the lowest form that was found to keep its phase and its dopants' depth, and their sites in those needn't be alike. r²SCAN+rVV10's segregation energies, against 4 estimated from annealed surfaces (Y in ZrO2 and Al2O3, Ca in MgO and Mg in Al2O3): 143% off on average (our mark is 50%), and 3 are too large in size; 4 of 4 have the right sign. This missed our marks. Their trends across dopants, and the solution energies, are unchecked. A search with twice the effort, from another seed, found a lower form, by over 0.05 eV a cell, in 3 of 35 of the dopants' depths that keep their phase. The largest gain was 1.05 eV a cell, or 70% of their mean solution energy."], "members": [{"member": "ZrO2", "note": "Its record lists doubts.", "r²SCAN+rVV10": -2.098, "r²SCAN": -2.057, "PBEsol": -1.942, "LDA": -2.107, "one-shot HSE06": -2.055}, {"member": "Hf0.5Zr0.5O2", "note": "Its record lists doubts.", "r²SCAN+rVV10": -2.473, "r²SCAN": -2.413, "PBEsol": -2.406, "LDA": -2.644, "one-shot HSE06": -2.473}], "agreement": {"margin": 0.03, "all methods": {"on_each_member's_sign": {"agree": 2, "disagree": 0}, "on_each_pair's_order": {"agree": 1, "disagree": 0}}, "r²SCAN against r²SCAN+rVV10": {"on_each_member's_sign": {"agree": 2, "disagree": 0}, "on_each_pair's_order": {"agree": 1, "disagree": 0}, "mean_difference": 0.0505, "mean_absolute_difference_as_percent_of_the_mean_size": 2.2, "mean_absolute_difference_in_changes_between_members_as_percent_of_their_mean_size": 5.1}, "PBEsol against r²SCAN+rVV10": {"on_each_member's_sign": {"agree": 2, "disagree": 0}, "on_each_pair's_order": {"agree": 1, "disagree": 0}, "mean_difference": 0.111, "mean_absolute_difference_as_percent_of_the_mean_size": 4.9, "mean_absolute_difference_in_changes_between_members_as_percent_of_their_mean_size": 23.7}, "LDA against r²SCAN+rVV10": {"on_each_member's_sign": {"agree": 2, "disagree": 0}, "on_each_pair's_order": {"agree": 1, "disagree": 0}, "mean_difference": -0.09, "mean_absolute_difference_as_percent_of_the_mean_size": 3.9, "mean_absolute_difference_in_changes_between_members_as_percent_of_their_mean_size": 43.2}, "one-shot HSE06 against r²SCAN+rVV10": {"on_each_member's_sign": {"agree": 2, "disagree": 0}, "on_each_pair's_order": {"agree": 1, "disagree": 0}, "mean_difference": 0.0215, "mean_absolute_difference_as_percent_of_the_mean_size": 0.9, "mean_absolute_difference_in_changes_between_members_as_percent_of_their_mean_size": 11.5}}}, {"quantity": "the segregation energy from the middle to the second layer, in eV for each atom of the first-named dopant", "methods_and_checks": ["Single points, in VASP unless another code is named, on r²SCAN+rVV10 structures that the learned potential PET-MAD searched, at 0 K with static nuclei. One-shot HSE06 is HSE06's energy and levels on r²SCAN+rVV10's orbitals, without self-consistency. Each member is in the lowest form that was found to keep its phase and its dopants' depth, and their sites in those needn't be alike. r²SCAN+rVV10's segregation energies, against 4 estimated from annealed surfaces (Y in ZrO2 and Al2O3, Ca in MgO and Mg in Al2O3): 143% off on average (our mark is 50%), and 3 are too large in size; 4 of 4 have the right sign. This missed our marks. Their trends across dopants, and the solution energies, are unchecked. A search with twice the effort, from another seed, found a lower form, by over 0.05 eV a cell, in 3 of 35 of the dopants' depths that keep their phase. The largest gain was 1.05 eV a cell, or 70% of their mean solution energy."], "members": [{"member": "ZrO2", "note": "Its record lists doubts.", "r²SCAN+rVV10": -0.657, "r²SCAN": -0.76, "PBEsol": -0.626, "LDA": -0.487, "one-shot HSE06": -0.92}, {"member": "Hf0.5Zr0.5O2", "note": "Its record lists doubts.", "r²SCAN+rVV10": -0.874, "r²SCAN": -0.973, "PBEsol": -1.05, "LDA": -0.996, "one-shot HSE06": -1.218}], "agreement": {"margin": 0.03, "all methods": {"on_each_member's_sign": {"agree": 2, "disagree": 0}, "on_each_pair's_order": {"agree": 1, "disagree": 0}}, "r²SCAN against r²SCAN+rVV10": {"on_each_member's_sign": {"agree": 2, "disagree": 0}, "on_each_pair's_order": {"agree": 1, "disagree": 0}, "mean_difference": -0.101, "mean_absolute_difference_as_percent_of_the_mean_size": 13.2, "mean_absolute_difference_in_changes_between_members_as_percent_of_their_mean_size": 1.8}, "PBEsol against r²SCAN+rVV10": {"on_each_member's_sign": {"agree": 2, "disagree": 0}, "on_each_pair's_order": {"agree": 1, "disagree": 0}, "mean_difference": -0.0725, "mean_absolute_difference_as_percent_of_the_mean_size": 13.5, "mean_absolute_difference_in_changes_between_members_as_percent_of_their_mean_size": 95.4}, "LDA against r²SCAN+rVV10": {"on_each_member's_sign": {"agree": 2, "disagree": 0}, "on_each_pair's_order": {"agree": 1, "disagree": 0}, "mean_difference": 0.024, "mean_absolute_difference_as_percent_of_the_mean_size": 19.1, "mean_absolute_difference_in_changes_between_members_as_percent_of_their_mean_size": 134.6}, "one-shot HSE06 against r²SCAN+rVV10": {"on_each_member's_sign": {"agree": 2, "disagree": 0}, "on_each_pair's_order": {"agree": 1, "disagree": 0}, "mean_difference": -0.303, "mean_absolute_difference_as_percent_of_the_mean_size": 39.6, "mean_absolute_difference_in_changes_between_members_as_percent_of_their_mean_size": 37.3}}}, {"quantity": "the segregation energy from the second to the top layer, in eV for each atom of the first-named dopant", "methods_and_checks": ["Single points, in VASP unless another code is named, on r²SCAN+rVV10 structures that the learned potential PET-MAD searched, at 0 K with static nuclei. One-shot HSE06 is HSE06's energy and levels on r²SCAN+rVV10's orbitals, without self-consistency. Each member is in the lowest form that was found to keep its phase and its dopants' depth, and their sites in those needn't be alike. r²SCAN+rVV10's segregation energies, against 4 estimated from annealed surfaces (Y in ZrO2 and Al2O3, Ca in MgO and Mg in Al2O3): 143% off on average (our mark is 50%), and 3 are too large in size; 4 of 4 have the right sign. This missed our marks. Their trends across dopants, and the solution energies, are unchecked. A search with twice the effort, from another seed, found a lower form, by over 0.05 eV a cell, in 3 of 35 of the dopants' depths that keep their phase. The largest gain was 1.05 eV a cell, or 70% of their mean solution energy."], "members": [{"member": "ZrO2", "note": "Its record lists doubts.", "r²SCAN+rVV10": -1.441, "r²SCAN": -1.297, "PBEsol": -1.316, "LDA": -1.62, "one-shot HSE06": -1.135}, {"member": "Hf0.5Zr0.5O2", "note": "Its record lists doubts.", "r²SCAN+rVV10": -1.599, "r²SCAN": -1.44, "PBEsol": -1.356, "LDA": -1.648, "one-shot HSE06": -1.255}], "agreement": {"margin": 0.03, "all methods": {"on_each_member's_sign": {"agree": 2, "disagree": 0}, "on_each_pair's_order": {"agree": 0, "disagree": 0, "too_close_to_tell": 1}}, "r²SCAN against r²SCAN+rVV10": {"on_each_member's_sign": {"agree": 2, "disagree": 0}, "on_each_pair's_order": {"agree": 1, "disagree": 0}, "mean_difference": 0.152, "mean_absolute_difference_as_percent_of_the_mean_size": 10.0, "mean_absolute_difference_in_changes_between_members_as_percent_of_their_mean_size": 9.5}, "PBEsol against r²SCAN+rVV10": {"on_each_member's_sign": {"agree": 2, "disagree": 0}, "on_each_pair's_order": {"agree": 1, "disagree": 0}, "mean_difference": 0.184, "mean_absolute_difference_as_percent_of_the_mean_size": 12.1, "mean_absolute_difference_in_changes_between_members_as_percent_of_their_mean_size": 74.7}, "LDA against r²SCAN+rVV10": {"on_each_member's_sign": {"agree": 2, "disagree": 0}, "on_each_pair's_order": {"agree": 0, "disagree": 0, "too_close_to_tell": 1}, "mean_difference": -0.114, "mean_absolute_difference_as_percent_of_the_mean_size": 7.5, "mean_absolute_difference_in_changes_between_members_as_percent_of_their_mean_size": 82.3}, "one-shot HSE06 against r²SCAN+rVV10": {"on_each_member's_sign": {"agree": 2, "disagree": 0}, "on_each_pair's_order": {"agree": 1, "disagree": 0}, "mean_difference": 0.325, "mean_absolute_difference_as_percent_of_the_mean_size": 21.4, "mean_absolute_difference_in_changes_between_members_as_percent_of_their_mean_size": 24.1}}}, {"quantity": "the solution energy in the middle, against the dopants' and the host's own compounds, in eV for each atom of the first-named dopant", "methods_and_checks": ["Single points, in VASP unless another code is named, on r²SCAN+rVV10 structures that the learned potential PET-MAD searched, at 0 K with static nuclei. One-shot HSE06 is HSE06's energy and levels on r²SCAN+rVV10's orbitals, without self-consistency. Each member is in the lowest form that was found to keep its phase and its dopants' depth, and their sites in those needn't be alike. r²SCAN+rVV10's segregation energies, against 4 estimated from annealed surfaces (Y in ZrO2 and Al2O3, Ca in MgO and Mg in Al2O3): 143% off on average (our mark is 50%), and 3 are too large in size; 4 of 4 have the right sign. This missed our marks. Their trends across dopants, and the solution energies, are unchecked. A search with twice the effort, from another seed, found a lower form, by over 0.05 eV a cell, in 3 of 35 of the dopants' depths that keep their phase. The largest gain was 1.05 eV a cell, or 70% of their mean solution energy."], "members": [{"member": "ZrO2", "note": "Its record lists doubts.", "r²SCAN+rVV10": 1.006, "r²SCAN": 1.055, "PBEsol": 0.902, "LDA": 0.792, "one-shot HSE06": 1.102}, {"member": "Hf0.5Zr0.5O2", "note": "Its record lists doubts.", "r²SCAN+rVV10": 1.112, "r²SCAN": 1.165, "PBEsol": 1.044, "LDA": 0.974, "one-shot HSE06": 1.244}], "agreement": {"margin": 0.03, "all methods": {"on_each_member's_sign": {"agree": 2, "disagree": 0}, "on_each_pair's_order": {"agree": 1, "disagree": 0}}, "r²SCAN against r²SCAN+rVV10": {"on_each_member's_sign": {"agree": 2, "disagree": 0}, "on_each_pair's_order": {"agree": 1, "disagree": 0}, "mean_difference": 0.051, "mean_absolute_difference_as_percent_of_the_mean_size": 4.8, "mean_absolute_difference_in_changes_between_members_as_percent_of_their_mean_size": 3.8}, "PBEsol against r²SCAN+rVV10": {"on_each_member's_sign": {"agree": 2, "disagree": 0}, "on_each_pair's_order": {"agree": 1, "disagree": 0}, "mean_difference": -0.086, "mean_absolute_difference_as_percent_of_the_mean_size": 8.1, "mean_absolute_difference_in_changes_between_members_as_percent_of_their_mean_size": 34.0}, "LDA against r²SCAN+rVV10": {"on_each_member's_sign": {"agree": 2, "disagree": 0}, "on_each_pair's_order": {"agree": 1, "disagree": 0}, "mean_difference": -0.176, "mean_absolute_difference_as_percent_of_the_mean_size": 16.6, "mean_absolute_difference_in_changes_between_members_as_percent_of_their_mean_size": 71.7}, "one-shot HSE06 against r²SCAN+rVV10": {"on_each_member's_sign": {"agree": 2, "disagree": 0}, "on_each_pair's_order": {"agree": 1, "disagree": 0}, "mean_difference": 0.114, "mean_absolute_difference_as_percent_of_the_mean_size": 10.8, "mean_absolute_difference_in_changes_between_members_as_percent_of_their_mean_size": 34.0}}}, {"quantity": "the solution energy in the top layer, against the dopants' and the host's own compounds, in eV for each atom of the first-named dopant", "methods_and_checks": ["Single points, in VASP unless another code is named, on r²SCAN+rVV10 structures that the learned potential PET-MAD searched, at 0 K with static nuclei. One-shot HSE06 is HSE06's energy and levels on r²SCAN+rVV10's orbitals, without self-consistency. Each member is in the lowest form that was found to keep its phase and its dopants' depth, and their sites in those needn't be alike. r²SCAN+rVV10's segregation energies, against 4 estimated from annealed surfaces (Y in ZrO2 and Al2O3, Ca in MgO and Mg in Al2O3): 143% off on average (our mark is 50%), and 3 are too large in size; 4 of 4 have the right sign. This missed our marks. Their trends across dopants, and the solution energies, are unchecked. A search with twice the effort, from another seed, found a lower form, by over 0.05 eV a cell, in 3 of 35 of the dopants' depths that keep their phase. The largest gain was 1.05 eV a cell, or 70% of their mean solution energy."], "members": [{"member": "ZrO2", "note": "Its record lists doubts.", "r²SCAN+rVV10": -1.091, "r²SCAN": -1.002, "PBEsol": -1.04, "LDA": -1.315, "one-shot HSE06": -0.953}, {"member": "Hf0.5Zr0.5O2", "note": "Its record lists doubts.", "r²SCAN+rVV10": -1.361, "r²SCAN": -1.248, "PBEsol": -1.363, "LDA": -1.671, "one-shot HSE06": -1.229}], "agreement": {"margin": 0.03, "all methods": {"on_each_member's_sign": {"agree": 2, "disagree": 0}, "on_each_pair's_order": {"agree": 1, "disagree": 0}}, "r²SCAN against r²SCAN+rVV10": {"on_each_member's_sign": {"agree": 2, "disagree": 0}, "on_each_pair's_order": {"agree": 1, "disagree": 0}, "mean_difference": 0.101, "mean_absolute_difference_as_percent_of_the_mean_size": 8.2, "mean_absolute_difference_in_changes_between_members_as_percent_of_their_mean_size": 8.9}, "PBEsol against r²SCAN+rVV10": {"on_each_member's_sign": {"agree": 2, "disagree": 0}, "on_each_pair's_order": {"agree": 1, "disagree": 0}, "mean_difference": 0.0245, "mean_absolute_difference_as_percent_of_the_mean_size": 2.2, "mean_absolute_difference_in_changes_between_members_as_percent_of_their_mean_size": 19.6}, "LDA against r²SCAN+rVV10": {"on_each_member's_sign": {"agree": 2, "disagree": 0}, "on_each_pair's_order": {"agree": 1, "disagree": 0}, "mean_difference": -0.267, "mean_absolute_difference_as_percent_of_the_mean_size": 21.8, "mean_absolute_difference_in_changes_between_members_as_percent_of_their_mean_size": 31.9}, "one-shot HSE06 against r²SCAN+rVV10": {"on_each_member's_sign": {"agree": 2, "disagree": 0}, "on_each_pair's_order": {"agree": 1, "disagree": 0}, "mean_difference": 0.135, "mean_absolute_difference_as_percent_of_the_mean_size": 11.0, "mean_absolute_difference_in_changes_between_members_as_percent_of_their_mean_size": 2.2}}}]}